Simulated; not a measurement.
{"reaction": "[Au(C₂H₉N₂)(OH)]⁺ ⇌ [Au(C₂H₈N₂)(OH)] + H⁺", "what": "Loss of a proton from Au(I) with 1 × ethylenediamine, at a net charge of +1", "ligand": {"name": "ethylenediamine", "as_a_neutral_molecule": "C₂H₈N₂", "SMILES_without_its_movable_protons,_and_with_its_donors_numbered": "[NH2:1]CC[NH2:2]"}, "about": "An equilibrium in water at 25 °C and infinite dilution, of the sort that decides what wet etches, cleans and polishes dissolve and keep in solution. A complex here has one central atom, and is given in its lowest form found, with whatever number of bound waters that has. Ions and ligands are crossed to fill series, so many of these species would really precipitate, polymerise or react further, or form too slowly to be seen, and none of that is considered.", "series": ["Loss of a proton from M(I) with 1 × ethylenediamine, at a net charge of +1", "Loss of a proton from Au(I) with 1 × L, at a net charge of +1", "Loss of a proton from Au(I) with n × ethylenediamine, at a net charge of +1", "Loss of a proton from Au(I) with 1 × ethylenediamine, at a net charge of q"], "method": {"solvent": "There are two models of the water, both inside a continuum. The fuller one gives each solute 12 explicit outer waters, beyond any that are bound to its centre. The other has no outer waters. The continuum has no hydrogen bonds, and hydrates small or highly charged ions too weakly, so without outer waters a reaction that neutralises charge is often too favourable by many powers of ten.", "structures": "The learned potential OrbMol-v2, with a cheap continuum and corrections from DFT, searched the number of bound waters, the donors, the protons' places, the shape and the conformation. The lowest forms were then relaxed in B3LYP-D4 by PySCF, in C-PCM water with SMD's radii, with def2-SVP on H to F, def2-TZVP on heavier atoms (less the main groups' f functions), and diffuse functions on N, chalcogens and halogens. They were ranked by their free energy in ωB97M-V, the main method, less 8 kJ/mol for each bound water, which is our estimate of its gain from outer waters. The lowest was given outer waters, as were any close second and any likely form with one or two more bound waters, which may last only among outer ones. The lowest of those was then taken, by that method and the potential's vibrations, or by DFT's own where those were in doubt. It's used in every method. The model with no outer waters uses the form from which that cluster was begun, which needn't be its own lowest. Except under its clusters, a species is described below as it is with no outer waters.", "outer_waters": "The learned potential searched about 250 arrangements of the outer waters on that form, and B3LYP-D4 relaxed the whole of the likeliest cluster in which the solute keeps its protons and ligands. Its vibrations are from one-sided differences of DFT's forces, less the potential's estimate of their anharmonic error. A solute X has the chemical potential of X(H₂O)₁₂, less that of (H₂O)₁₂ at a twelfth of the liquid's concentration. One minimum so stands for the liquid's many arrangements. Bound waters may come off as it relaxes, which leaves more than 12 outer ones, and those further ones are subtracted at water's own chemical potential. The solute's conformation isn't searched again among the waters, so it may keep an inner hydrogen bond that they would really open. A free ligand, or an ion with only water's ligands, usually has the mean of two or three independent searches. Any CCSD(T) value with outer waters is ωB97M-V's, plus what CCSD(T) changes in the reaction without them, in which each proton is for this counted as H₃O⁺ less H₂O. There is none if a species has another form among the waters.", "free_energies": "All methods share the terms for nuclear motion: a rigid rotor with B3LYP-D4's unscaled harmonic vibrations, from differences of its forces, with Grimme's free-rotor entropy for modes under about 100 cm⁻¹. Small imaginary wavenumbers, which waters' nearly free turns often give, count as real. The terms include the spin's multiplicity and the symmetry number, which for a complex and its clusters is that of its donors on the nearest ideal polyhedron, halved if it's chiral and its ligand isn't. A linear complex has the whole molecule's, if that is larger. Other forms, conformers and orbital degeneracy aren't counted. Solutes are at 1 mol/L, and water is the pure liquid.", "energies": "Final energies are single points by PySCF, in the def2-TZVPD basis with density fitting, in SMD's continuum of water at 25 °C, with SMD18's radii for Br and I and at least 2 Å for each metal. Elements past Kr have def2's scalar-relativistic core potentials, and there is no other relativity, no spin–orbit coupling and no counterpoise correction. The second continuum is C-PCM, with 1.2 times the van der Waals radii (1.32 Å for H, and at least 2.4 Å for metals) and no surface tensions. The values in a vacuum are on the same structures. There most ions with two or more negative charges don't bind their last electrons, which only the basis holds in. CCSD(T) is a composite estimate of its basis limit in a vacuum, with ωB97M-V's solvation energy added: Hartree–Fock in quadruple zeta, MP2's correlation extrapolated from triple and quadruple zeta (both by PySCF), and Psi4's DLPNO-CCSD(T) less its local MP2 in triple zeta, with its normal cut-offs, but for a tight one on pairs and looser ones on triples. The bases are jun-cc-pV(n+d)Z for H, B to F and Al to Cl, cc-pwCVnZ for the d block, and aug-cc-pwCVnZ less its highest diffuse shell for the heavier p block, with core potentials from Cu on. The d block's outer cores and the heavier p block's d shells are correlated, and other cores are frozen. On 14 small reactions of ours, the local approximation was 0.014 eV (0.6% of their mean size) from canonical CCSD(T) on average, and at most 0.04 eV (3%), and bound every complex a little too weakly.", "water": "With outer waters, a water molecule's chemical potential is the step from (H₂O)₁₂ to (H₂O)₁₃, by the means of about 16 searches of each. Without them, it's that of one molecule in the continuum, at 55.34 mol/L.", "protons": "With outer waters, the proton's chemical potential is calculated, as the step from (H₂O)₁₂ to H⁺(H₂O)₁₂. Without them it isn't calculated: its hydration free energy is −1112.5 kJ/mol, which Tissandier and colleagues derived from measurements (as given by Kelly, Cramer and Truhlar, J. Phys. Chem. B 111, 408).", "properties": "Charges, spins and Wiberg's bond orders are of ωB97M-V's orbitals in SMD, in intrinsic atomic orbitals that are built on the free atoms' Hartree–Fock orbitals. The frontier levels are that calculation's too, where the lowest empty one is often a diffuse state, and the dipole is about the centre of mass.", "tests": "Of 464 species that were searched again with twice the starts, 13 came out over 14 kJ/mol lower with outer waters, which is 2.5 powers of ten in a constant, and 13 as much higher. The largest fall was 25 kJ/mol. Of 925 searches of outer waters on ions that had several, 1 ended over 25 kJ/mol above their middle one, or the lower of two. Such a stray is left out, but wouldn't be noticed in a complex with a ligand, which nearly always has only one. In 189 reactions with no outer waters, ωB97M-V/def2-QZVPPD was 2.9 kJ/mol from the main method on average (4.2% of their free energies' mean size). In 189 reactions with no outer waters, ωB97M-V by Psi4 was 0.9 kJ/mol from the main method on average (1.3% of their free energies' mean size).", "runs": "The runs below include those on rival forms, whose warnings needn't apply to the forms that are used."}, "results": [{"model": "with 12 outer waters", "equation": "[Au(C₂H₉N₂)(OH)]⁺ ⇌ [Au(C₂H₈N₂)(OH)] + H⁺", "known_error": "Against 183 pKa values of complexes and oxoacids that were measured, or follow from measured constants, ωB97M-V's values with 12 outer waters were 1.6 powers of ten off on average (26% of their mean size), with a mean error of −0.3. The other methods' average misses were: PBE0-D3(BJ) 2.2, r²SCAN-D4 2.6, CCSD(T) 2.1 (on 81). Between like-charged cases that differ only in the ion or the ligand, the 1548 changes were off by 55% of their measured mean size, and 90% of the 1221 of a power of ten or more had the right sign. Within one oxidation state, the 563 changes were off by 80% of their measured mean size, and 85% of the 362 of a power of ten or more had the right sign. The check of ωB97M-V, whose marks were 2 powers of ten, 50% and 85%, was missed. For the 50 with this case's charges, the mean error was −0.1, with a standard deviation of 2.5. Too few have this ion or this ligand to give an error for those.", "scatter": "Independent searches of one solute's outer waters scatter by about 6 kJ/mol, which here is a standard deviation of about 1.4 in the value.", "pKa": {"ωB97M-V": 9.7, "PBE0-D3(BJ)": 8.2, "r²SCAN-D4": 8.1, "CCSD(T)": 10.4}, "agreement": "The 4 methods agree in sign, and span 2.3, or 24% of ωB97M-V's value. They share the structures and the model of the water, whose errors aren't in that spread."}, {"model": "with no outer waters", "equation": "[Au(C₂H₉N₂)(OH)]⁺ ⇌ [Au(C₂H₈N₂)(OH)] + H⁺", "known_error": "Against 184 pKa values of complexes and oxoacids that were measured, or follow from measured constants, ωB97M-V's values with no outer waters were 3.7 powers of ten off on average (61% of their mean size), with a mean error of −1.6. The other methods' average misses were: PBE0-D3(BJ) 3.7, r²SCAN-D4 3.6, LC-ωPBE-D3(BJ) 3.8, CCSD(T) 4.3 (on 98). Between like-charged cases that differ only in the ion or the ligand, the 1583 changes were off by 91% of their measured mean size, and 87% of the 1256 of a power of ten or more had the right sign. Within one oxidation state, the 564 changes were off by 118% of their measured mean size, and 85% of the 363 of a power of ten or more had the right sign. The check of ωB97M-V, whose marks were 2 powers of ten, 50% and 85%, was missed. For the 50 with this case's charges, the mean error was −2.6, with a standard deviation of 3.1. Too few have this ion or this ligand to give an error for those.", "pKa": {"ωB97M-V": 5.6, "PBE0-D3(BJ)": 8.9, "r²SCAN-D4": 8.1, "LC-ωPBE-D3(BJ)": 9.1, "CCSD(T)": 7.9}, "agreement": "The 5 methods agree in sign, and span 3.5, or 63% of ωB97M-V's value. They share the structures and the model of the water, whose errors aren't in that spread.", "in_another_continuum": {"ωB97M-V in C-PCM": 3.4}}], "free_energy's_parts_kJ_per_mol": {"ωB97M-V energy in a vacuum": 908.2, "ωB97M-V SMD solvation": 293.8, "the protons' cited hydration": -1112.5, "B3LYP-D4 nuclear motion, with spin and symmetry": -57.5, "total with no outer waters": 31.9, "ωB97M-V change to the model with outer waters": 23.6, "total with 12 outer waters": 55.5}, "species": [{"species": "[Au(C₂H₉N₂)(OH)]⁺", "spin": "singlet", "coordination_number": 2, "shape": "linear", "opposite_each_other": ["OH and amine N of C₂H₉N₂"], "bonds_to_the_centre": [{"donor": "amine N of C₂H₉N₂", "B3LYP-D4_lengths_Å": [2.077], "ωB97M-V_bond_orders": [0.38]}, {"donor": "OH", "B3LYP-D4_lengths_Å": [2.011], "ωB97M-V_bond_orders": [0.44]}], "ωB97M-V_charges_e": {"Au": 0.46, "C₂H₉N₂": 1.23, "OH": -0.69}, "the_ligands'_movable_protons_are_on": {"amine N": 1}, "most_positive_proton": {"on": "N", "ωB97M-V_charge_e": 0.395, "B3LYP-D4_bond_length_Å": 1.029}, "ωB97M-V_levels_eV": {"highest filled": -9.649, "lowest empty": 0.95}, "ωB97M-V_dipole_D": 19.75, "ωB97M-V_SMD_solvation_energy_kJ_per_mol": -386.6, "CCSD_T1_diagnostic": 0.0137, "B3LYP-D4_zero_point_energy_kJ_per_mol": 369.8, "symmetry_number": 1, "searched": {"relaxations by the learned potential": 176, "constitutions ranked by DFT": 8, "forms that DFT began to relax": 9}, "B3LYP-D4_harmonic_wavenumbers_cm⁻¹": "46i 67 104 142 166 222 240 348 445 490 529 691 817 836 865 940 991 1070 1089 1121 1205 1257 1346 1355 1397 1438 1446 1455 1474 1575 1577 1582 3077 3104 3138 3174 3319 3446 3452 3494 3508 3785", "B3LYP-D4_atoms_Å": "Au 0.000 0.000 0.000; N -1.873 -0.874 -0.201; C -2.324 -1.416 -1.512; C -1.448 -2.535 -2.046; N -0.181 -2.041 -2.666; H -2.554 -0.166 0.094; H -1.944 -1.619 0.502; H -3.339 -1.822 -1.389; H -2.379 -0.586 -2.232; H -1.990 -3.080 -2.829; H -1.171 -3.244 -1.254; H 0.378 -1.482 -1.997; H -0.365 -1.442 -3.483; O 1.823 0.807 0.265; H 0.409 -2.823 -2.981; H 1.828 1.666 -0.186", "its_clusters_with_outer_waters": [{"hydrogen_bonds_given_to_the_outer_waters": 6, "hydrogen_bonds_taken_from_them": 2, "ωB97M-V_charge_on_them_e": 0.08, "B3LYP-D4_bonds_to_the_centre_Å": {"amine N of C₂H₉N₂": [2.069], "OH": [2.038]}, "ωB97M-V_chemical_potential_less_that_with_no_outer_waters_kJ_per_mol": -16.9}], "the_first_cluster's_B3LYP-D4_atoms_Å": "Au 0.000 0.000 0.000; N -1.791 -1.027 -0.138; C -2.186 -1.668 -1.416; C -1.370 -2.895 -1.790; N 0.069 -2.604 -2.027; H -2.506 -0.317 0.093; H -1.795 -1.731 0.618; H -3.235 -1.995 -1.336; H -2.132 -0.914 -2.213; H -1.782 -3.311 -2.719; H -1.430 -3.669 -1.012; H 0.577 -2.485 -1.131; H 0.182 -1.757 -2.626; O 1.754 1.007 0.254; H 0.557 -3.391 -2.491; H 2.044 1.352 -0.619; O 0.139 -0.355 -3.772; H -0.376 -0.476 -4.584; H -0.081 0.557 -3.443; O 3.251 -1.158 0.518; H 3.956 -1.042 1.171; H 2.747 -0.287 0.472; O -1.031 -3.038 1.935; H -0.160 -3.105 1.479; H -1.395 -3.935 1.911; O 2.539 2.018 -2.261; H 3.239 2.678 -2.379; H 2.793 1.234 -2.820; O 1.359 -3.113 0.525; H 1.813 -3.966 0.450; H 2.077 -2.440 0.635; O -1.511 3.112 -0.622; H -1.845 4.008 -0.781; H -0.771 3.220 0.034; O 2.915 -0.204 -3.743; H 1.947 -0.335 -3.855; H 3.202 -0.933 -3.137; O 3.726 -2.194 -2.038; H 3.166 -2.985 -2.174; H 3.556 -1.882 -1.120; O 0.629 3.315 1.063; H 1.094 2.456 0.845; H 0.399 3.247 2.002; O -0.149 2.209 -2.923; H 0.799 2.285 -2.668; H -0.652 2.481 -2.123; O -3.515 1.350 0.146; H -3.814 1.598 1.033; H -2.810 2.004 -0.077; O 2.119 -4.450 -2.772; H 2.184 -5.250 -2.227; H 2.353 -4.741 -3.668"}, {"species": "[Au(C₂H₈N₂)(OH)]", "spin": "singlet", "coordination_number": 2, "shape": "linear", "opposite_each_other": ["OH and amine N of C₂H₈N₂"], "bonds_to_the_centre": [{"donor": "amine N of C₂H₈N₂", "B3LYP-D4_lengths_Å": [2.073], "ωB97M-V_bond_orders": [0.4]}, {"donor": "OH", "B3LYP-D4_lengths_Å": [2.019], "ωB97M-V_bond_orders": [0.42]}], "ωB97M-V_charges_e": {"Au": 0.44, "C₂H₈N₂": 0.26, "OH": -0.7}, "most_positive_proton": {"on": "O", "ωB97M-V_charge_e": 0.378, "B3LYP-D4_bond_length_Å": 0.969}, "ωB97M-V_levels_eV": {"highest filled": -9.392, "lowest empty": 1.111}, "ωB97M-V_dipole_D": 11.53, "ωB97M-V_SMD_solvation_energy_kJ_per_mol": -92.8, "CCSD_T1_diagnostic": 0.0132, "B3LYP-D4_zero_point_energy_kJ_per_mol": 330.5, "symmetry_number": 1, "searched": {"relaxations by the learned potential": 176, "constitutions ranked by DFT": 4, "forms that DFT began to relax": 10}, "B3LYP-D4_harmonic_wavenumbers_cm⁻¹": "48 65 116 134 181 203 236 338 469 517 525 683 810 816 885 916 996 1050 1103 1123 1196 1248 1318 1336 1391 1430 1454 1462 1555 1595 2999 3044 3072 3131 3447 3490 3514 3569 3786", "B3LYP-D4_atoms_Å": "Au 0.000 0.000 0.000; N -0.182 -4.039 -0.428; C 0.454 -3.407 0.730; C -0.558 -2.598 1.528; N -1.194 -1.548 0.689; H -0.768 -4.822 -0.131; H 0.524 -4.428 -1.056; H 1.247 -2.734 0.366; H 0.932 -4.126 1.423; H -0.072 -2.116 2.387; H -1.351 -3.264 1.910; H -1.979 -1.137 1.203; H -1.609 -2.012 -0.128; O 1.167 1.482 -0.720; H 1.105 2.226 -0.101", "its_clusters_with_outer_waters": [{"hydrogen_bonds_given_to_the_outer_waters": 2, "hydrogen_bonds_taken_from_them": 3, "ωB97M-V_charge_on_them_e": -0.24, "B3LYP-D4_bonds_to_the_centre_Å": {"amine N of C₂H₈N₂": [2.064], "OH": [2.026]}, "ωB97M-V_chemical_potential_less_that_with_no_outer_waters_kJ_per_mol": -0.4}], "the_first_cluster's_B3LYP-D4_atoms_Å": "Au 0.000 0.000 0.000; N 1.014 -3.686 -0.949; C 1.248 -3.150 0.400; C -0.053 -2.840 1.123; N -0.877 -1.819 0.427; H 0.556 -4.599 -0.886; H 1.910 -3.855 -1.410; H 1.842 -2.227 0.304; H 1.825 -3.847 1.033; H 0.173 -2.464 2.131; H -0.654 -3.758 1.230; H -1.733 -1.643 0.977; H -1.210 -2.206 -0.461; O 0.881 1.748 -0.523; H 0.675 2.462 0.116; O -2.318 -0.537 -2.533; H -1.955 0.175 -1.981; H -1.564 -1.176 -2.636; O -2.887 -4.395 -1.179; H -3.369 -3.536 -1.095; H -3.529 -5.072 -0.917; O -0.339 -2.351 -2.932; H -0.850 -3.080 -3.352; H 0.145 -2.789 -2.163; O 0.351 2.073 -3.097; H -0.610 2.115 -3.204; H 0.503 2.013 -2.108; O 3.530 -0.754 -2.130; H 3.528 0.008 -1.514; H 2.760 -0.602 -2.727; O 0.762 3.961 1.251; H 0.615 3.699 2.173; H 1.743 4.038 1.161; O 3.464 1.430 -0.244; H 3.589 0.898 0.557; H 2.461 1.523 -0.338; O 1.378 -0.393 -3.861; H 0.959 0.466 -3.615; H 0.733 -1.087 -3.594; O -4.065 -1.913 -1.013; H -3.464 -1.366 -1.591; H -4.950 -1.830 -1.397; O -1.917 -4.493 -3.740; H -2.631 -4.272 -4.356; H -2.344 -4.513 -2.846; O 3.484 4.037 0.739; H 4.068 4.102 1.509; H 3.603 3.116 0.402; O -3.558 -1.298 1.618; H -3.659 -0.345 1.755; H -3.847 -1.453 0.687"}], "run_times": ["a search by a learned potential (OrbMol-v2, with a cheap continuum), with single points and forces by B3LYP-D4 in C-PCM water in PySCF, 2 runs (18 to 19 atoms): 208 to 252 s each on 8 vCPUs (AMD EPYC).", "relaxation of the likeliest forms by B3LYP-D4 in C-PCM water, in PySCF, 2 runs (18 to 19 atoms): 412 to 451 s each on 8 vCPUs (AMD EPYC).", "a search by a learned potential (OrbMol-v2, with a cheap continuum), with single points by B3LYP-D4 in C-PCM water in PySCF (3 atoms): 18 s on 8 vCPUs (AMD EPYC).", "relaxation of the likeliest forms by B3LYP-D4 in C-PCM water, in PySCF (3 atoms): 17 s on 4 vCPUs (AMD EPYC).", "vibrations by B3LYP-D4 in C-PCM water, in PySCF (3 atoms): 5 s on 4 vCPUs (AMD EPYC).", "def2-TZVPD single points in PySCF, in four functionals in SMD water, and in ωB97M-V also in C-PCM and a vacuum, 9 runs (3 to 16 atoms): 11 to 391 s each on 4 vCPUs (AMD EPYC, Intel Xeon).", "vibrations by B3LYP-D4 in C-PCM water, in PySCF, 2 runs (15 to 16 atoms): 132 to 230 s each on 16 vCPUs (AMD EPYC, Intel Xeon).", "a search for forms with more bound waters by a learned potential (OrbMol-v2, with a cheap continuum), with single points by B3LYP-D4 in C-PCM water in PySCF, 2 runs (18 to 19 atoms): 50 to 52 s each on 8 vCPUs (AMD EPYC).", "a search of outer waters by a learned potential (OrbMol-v2, with a cheap continuum), 2 runs (51 to 52 atoms): 537 to 597 s each on 32 vCPUs (Intel Xeon).", "relaxation with outer waters by B3LYP-D4 in C-PCM water, in PySCF, 2 runs (51 to 52 atoms): 885 to 1,694 s each on 16 vCPUs (AMD EPYC).", "vibrations with outer waters by B3LYP-D4 in C-PCM water, in PySCF, 4 runs (51 to 52 atoms): 1,357 to 1,779 s each on 32 vCPUs (AMD EPYC).", "def2-TZVPD single points in PySCF, in three functionals in SMD water, 2 runs (51 to 52 atoms): 967 to 1,370 s each on 16 vCPUs (AMD EPYC)."]}